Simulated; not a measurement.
{"formula": "TiFeRhAl", "space_group": "F-43m", "property": "refractive index and optical absorption", "method": {"name": "r²SCAN by independent particles, moved to HSE06's gap, without excitons, local fields, phonons or spin–orbit coupling", "program": "dft"}, "notes": ["The onsets share the error of HSE06's gap. In our tests on eight compounds of Cr, Fe, Co or Ni without moments, HSE06's gap was always wider than the measured one, by 0.5 to 2.3 eV, about as much as it lay above plain r²SCAN's.", "The remaining notes are on the crystal's structure and ground state.", "In an intermetallic compound, boride, carbide or silicide of a transition metal, the gap in r²SCAN can be too wide as well as too narrow."], "caution": "Some of these results are doubtful; see the notes after them.", "structure": {"cell": {"a": 5.924}, "sites": [["Ti", "4a", 0, 0, 0], ["Fe", "4c", 0.25, 0.25, 0.25], ["Rh", "4d", 0.75, 0.75, 0.75], ["Al", "4b", 0.5, 0.5, 0.5]], "relaxed_in": "r²SCAN", "starting_structure": "a calculated one from the Open Quantum Materials Database"}, "values": {"refractive_index_at_long_wavelengths": 4.91, "electronic_permittivity": 24.1, "refractive_index_at_589_nm": 6.19, "abbe_number": null, "onset_of_direct_absorption_at_1_per_μm_eV": 1.3, "onset_above_band_gap_eV": 0.01, "onset_of_direct_absorption_at_10_per_μm_eV": 1.42, "direct_absorption_at_589_nm_per_μm": 48, "efficiency_of_an_ideal_solar_cell_0.5_μm_thick_by_direct_absorption_percent": 32.9}, "ground_state": {"method": "r²SCAN", "program": "dft", "energy_above_hull_meV_per_atom": 0, "magnetic_order": "none"}, "notes_on_the_results": {"notes": ["The shift to HSE06's gap, of 0.90 eV, is probably set by d or f levels. It would then be false for the other transitions, and this spectrum far from the real one.", "Every transition is moved up by 0.90 eV, which makes the least direct gap 1.30 eV, as in HSE06. That is also its band gap, to within 0.02 eV.", "The transition across r²SCAN's least direct gap, at Γ, is allowed: its Kane energy 2|p|²/m is 1.47 eV, as a mean over polarisations. Several states lie at each end, and the Kane energy is summed over those at one end.", "Up to 8 eV, the mean ε₂, smoothed, has peaks of 30 at 2.4 eV and 31 at 3.9 eV.", "Light of 589 nm lies above the direct gap, so the index there is the real part of a complex one, which we haven't tested and which can change fast with the wavelength. The index doesn't rise from 656 nm to 486, where it is 6.41 and 5.21, so it has no Abbe number.", "Sunlight (AM1.5G) offers 36.0 mA/cm² above the band gap of 1.29 eV, of which a film 500 nm thick on a mirror, with no reflection at its front, absorbs 35.8. With only the radiative loss of a perfect absorber with that gap, a film's efficiency would be 32.9%. That is as uncertain as the absorption near the edge.", "The shift exceeds the gap that it corrects, so the strength of the absorption near the edge is uncertain."], "on_the_method": {"known_error": "In our test on pyrite, in which so large a shift was set by d levels, this method put the edge of absorption over 1 eV too high."}}, "run_times": {"this_property": ["HSE06 single point with band energies (4 atoms, 7×7×7 k-mesh, bands at 4 k-points): 13 s on 16 vCPUs (AMD EPYC).", "r²SCAN single point with independent-particle optics, 2 runs (4 atoms, 9×9×9 k-mesh): 5 s (1 k-point for the optics, 21 empty bands) and 15 s (28 empty bands) on 4 vCPUs (AMD EPYC).", "Together these used 4.8 vCPU-minutes."]}}